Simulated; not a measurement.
{"formula": "MgCd3O4", "space_group": "Pmmm", "property": "point defect", "of": {"defect": "Mg on Cd's site", "site": ["Cd", "2t", 0.5, 0.5, 0.2448]}, "method": {"name": "r²SCAN supercell at one k-point, searched from several starting structures in PBEsol, relaxed in VASP, given its energies by single points in our DFT code, corrected for its size, and set against HSE06's band edges", "program": "VASP 6.6.1 for the supercells' structures, with our DFT code for their energies, our DFT code for the band edges and the permittivity, and pydefect 0.10.1 for the correction", "known_error": "This sort of defect wasn't checked systematically, but donors' levels deeper than 0.1 eV were 0.4 eV from measured ones on average, and anion vacancies' 0.6 eV; formation energies were 0.5 eV off for Schottky and Frenkel pairs, nearly all in halides, and a like calculation of neutral oxygen vacancies was 0.8 eV off. All those tests but the oxygen vacancies' had VASP's energies for the supercells, and not our DFT code's. The cells weren't relaxed again in our DFT code, which would usually change the energies only slightly."}, "notes": ["An electron that might trap itself beside it wasn't sought. Only the nearest neighbours are listed, so longer bonds may be left out.", "The remaining notes are on the crystal's structure and ground state.", "The gap of an oxide of Zn, Cd, In or tetravalent Sn in r²SCAN is often half the real one."], "caution": "Some of these results are doubtful; see the notes after them.", "values": {"host_band_gap_eV": 1.29, "stable_charges": [0], "transition_levels": [], "formation_energy_with_fermi_level_at_valence_band_top_eV": {"0": 0.12}, "formation_energy_with_fermi_level_in_mid_gap_eV": 0.12, "growth_for_these_energies": {"favours_the_defect": "most", "chemical_potentials_from_elements_at_0_K_eV": {"Mg": -3.43, "Cd": 0.0}, "in_equilibrium_with": ["the phases into which the crystal would decompose, in its place", "solid CdO from the Materials Project", "solid MgO from the Materials Project"]}}, "structure": {"cell": {"a": 3.233, "b": 4.614, "c": 6.56}, "sites": [["Mg", "1a", 0, 0, 0], ["Cd", "1c", 0, 0, 0.5], ["Cd", "2t", 0.5, 0.5, 0.2448], ["O", "1e", 0, 0.5, 0], ["O", "1g", 0, 0.5, 0.5], ["O", "2s", 0.5, 0, 0.2247]], "relaxed_in": "r²SCAN", "starting_structure": "a calculated one from the Open Quantum Materials Database"}, "ground_state": {"method": "r²SCAN", "program": "our DFT code", "energy_above_hull_meV_per_atom": 66, "magnetic_order": "none"}, "notes_on_the_results": {"notes": ["Charges from +2 to −2 were calculated, in a supercell of 80 atoms whose images lie 10.3 Å apart. There, at one mean-value k-point, away from Γ, VASP relaxed 17 defect structures with PBEsol, and then, with r²SCAN, the best at each charge that the defect held. A relaxation stops, often at its first step in the second functional, once it is predicted to gain under 4 meV more in the first or 8 meV in the second, and that gain is counted. One that runs out of steps may have up to 50 meV left. The size correction (after Kumagai and Oba) uses a static permittivity of 17 to 71 by axis. Of two sites it is on the one that is lowest at a charge of 0, by 0.52 eV in PBEsol. Its other charges were started only there, and on another site its levels may differ.", "Aligned by the mean electrostatic potential, HSE06's valence-band top lies 0.72 eV below r²SCAN's, and its conduction-band bottom 0.12 eV above r²SCAN's, whose gap is 0.44 eV with the supercell's settings. Unless it is said below, a deep level stays put while those edges move, so its depth changes by that edge's shift.", "The formation energies and levels are from single points in our DFT code with r²SCAN, at the same k-point, on the structures that VASP relaxed: the perfect cell's and the defect's at charges of +2 and 0. The elements' energies are our DFT code's too, as the chemical potentials are. The structures, the spins and the orbitals that decide which states count are VASP's. So are r²SCAN's own gap and band edges above.", "The defect is neutral at every Fermi level, with no level in the gap.", "At a charge of 0, it has 6 O at 2.12 to 2.20 Å, where Cd had 6 O at 2.28 to 2.33 Å.", "These energies put the crystal 66 meV per atom above its competing phases of other formulas, so it is taken as level with them, which narrows the chemical potentials' range or fixes them.", "With the Fermi level at the valence-band top, the formation energy is 1.60 eV at a charge of +2. By these runs that charge is never stable, and in a larger cell the defect may not keep it.", "O₂ is taken as no richer than at 1000 K and 1 bar, and all else is at 0 K. No growth is in equilibrium with so unstable a crystal. Its own atoms' chemical potentials are on average 0.07 eV higher than those that are used, and one element's may be many times that, which would shift the formation energies, but not the levels.", "Another form of this crystal is 5 meV per atom lower, so this one may be unstable to a distortion that this supercell can't hold."]}, "run_times": {"this_property": ["Our DFT code, r²SCAN single point (8 atoms, 96 k-points): 7 s on 4 vCPUs (Intel Xeon).", "Our DFT code, HSE06 single point with band energies (8 atoms, 144 k-points, bands at 3 k-points): 56 s on 16 vCPUs (Intel Xeon).", "Our DFT code, r²SCAN single point with band energies (8 atoms, 250 k-points, bands at 4 k-points): 12 s on 4 vCPUs (Intel Xeon).", "Our DFT code, r²SCAN DFPT Γ-point phonons, permittivity and Born charges with their ground state (8 atoms, 360 k-points, further k-points of its own for the field's response): 77 s on 16 vCPUs (Intel Xeon).", "Our DFT code, r²SCAN DFPT Γ-point phonons with their ground state (8 atoms, 1,540 k-points): 74 s on 16 vCPUs (Intel Xeon).", "pydefect, finite-size charge corrections, 18 runs: 2 to 4 s each on 4 vCPUs (AMD EPYC), summing to 49 s.", "Our DFT code, r²SCAN single point, 3 runs (80 atoms, 1 k-point): from 45 s (charged cell) to 74 s on 4 vCPUs (Intel Xeon), summing to 2.9 min.", "Its runs, timed or not, include those on the perfect crystal, and any on an element, but not those behind its hull of competing phases."]}}